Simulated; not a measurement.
{"formula": "KSnSb", "space_group": "P6_3mc", "property": "effective masses", "method": {"name": "r²SCAN+rVV10 without spin–orbit coupling or phonons, as the bare bands' conductivity masses, averaged over each edge's carriers at 300 K", "program": "The DFT code and BoltzTraP2 26.3.1", "known_error": "In our tests against HSE06 with spin–orbit coupling, r²SCAN's mean masses were 8% off for the electrons of 12 semiconductors and 13% off for the holes of nine, which were mostly too light."}, "notes": ["A carrier's mass is the harmonic mean over directions.", "The distance to the next band is the least at one k-point, among the states within 0.1 eV of the edge.", "Spin–orbit coupling on its heavy atoms can change the masses markedly.", "Coordinates of k are in the reciprocal axes of the conventional cell.", "The remaining notes are on the crystal's structure and ground state.", "Without spin–orbit coupling, a narrow gap in r²SCAN+rVV10 of a compound of Sb, Te, Hg or Tl can be too wide as well as too narrow.", "With spin–orbit coupling a gap in r²SCAN+rVV10 is usually too narrow, so it needn't be nearer the real one than the gap without."], "caution": "Some of these results are doubtful; see the notes after them.", "structure": {"cell": {"a": 4.381, "c": 12.975}, "sites": [["K", "2b", "1/3", "2/3", 0], ["Sn", "2a", 0, 0, 0.2009], ["Sb", "2b", "1/3", "2/3", 0.3106]], "relaxed_in": "r²SCAN+rVV10", "starting_structure": "a measured one from the Crystallography Open Database"}, "values": {"electron_mass_mₑ": 0.27, "electron_masses_by_direction_mₑ": {"in the ab plane": 0.22, "along c": 0.5}, "electron_density_of_states_mass_mₑ": 1.0, "effective_density_of_conduction_states_at_300_K_per_cm3": 2.5e+19, "conduction_bottom_at": "near k = (0.35, 0, 0)", "distance_to_the_next_conduction_band_eV": 0.49, "hole_mass_mₑ": 0.34, "hole_masses_by_direction_mₑ": {"in the ab plane": 1.2, "along c": 0.14}, "hole_density_of_states_mass_mₑ": 0.9, "effective_density_of_valence_states_at_300_K_per_cm3": 2.1e+19, "valence_top_at": "near k = (0.03, 0.02, 0)", "distance_to_the_next_valence_band_eV": 0.59}, "ground_state": {"method": "r²SCAN+rVV10", "program": "dft", "energy_above_hull_meV_per_atom": 0, "magnetic_order": "none"}, "notes_on_the_results": {"notes": ["HSE06 puts the conduction bottom at Γ, so the electrons' masses may differ from these.", "HSE06 puts the valence top at Γ, so the holes' masses may differ from these."]}, "run_times": {"this_property": ["r²SCAN+rVV10 single point with band energies, 2 runs (6 atoms, 147 k-points): 6 s (bands at 2 k-points) and 10 s (bands at 42 k-points) on 4 vCPUs (AMD EPYC).", "r²SCAN+rVV10 single point with band energies, 5 runs (6 atoms, 147 k-points): from 8 s (bands at 154 k-points) to 13 s (bands at 244 k-points) on 16 vCPUs (AMD EPYC), summing to 58 s.", "BoltzTraP2, band interpolation and Boltzmann transport (6 atoms, 3 bands, 537 irreducible k-points): 31 s on 4 vCPUs (Intel Xeon).", "Together these used 19 vCPU-minutes."]}}